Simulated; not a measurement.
{"formula": "C11H10N2O", "space_group": "Cc", "property": "electric field gradients and quadrupole couplings", "method": {"name": "r²SCAN+rVV10", "program": "dft", "known_error": "In our tests on 74 crystals, 83 quadrupole couplings of various elements lay typically 10% from the measured ones, and within 25% four times in five, though small ones can be far off."}, "notes": ["The gradients are for atoms at rest. Vzz is the tensor's principal value of largest size. A coupling is the size of eQVzz/h, for the isotope's tabulated quadrupole moment Q (Stone, IAEA, INDC(NDS)-0833, 2021). A site's number counts its element's sites in the structure's order.", "Our tests had no ²H, and no ¹⁴N in a molecule. Where water or a CH₃, NH₃ or NH₄ group turns, a measured coupling is an average, and can be far smaller.", "The remaining notes are on the crystal's structure and ground state.", "In a crystal of molecules, the gap in r²SCAN+rVV10 was typically 35 to 45% narrower than by G₀W₀ in our tests."], "caution": "Some of these results are doubtful; see the notes after them.", "structure": {"cell": {"a": 17.112, "b": 6.911, "c": 7.195, "beta": 102.97}, "sites": [["C", "4a", 0, 0.0307, 0], ["C", "4a", 0.0325, 0.3699, 0.4836], ["C", "4a", 0.0721, 0.0357, 0.4668], ["C", "4a", 0.0884, 0.2329, 0.4591], ["C", "4a", 0.1425, 0.0758, 0.9399], ["C", "4a", 0.169, 0.2599, 0.4158], ["C", "4a", 0.2392, 0.336, 0.5709], ["C", "4a", 0.3089, 0.215, 0.5412], ["C", "4a", 0.3176, 0.1794, 0.344], ["C", "4a", 0.4437, 0.3941, 0.025], ["C", "4a", 0.4602, 0.1965, 0.0181], ["H", "4a", 0.0459, 0.5228, 0.477], ["H", "4a", 0.1637, 0.3417, 0.2832], ["H", "4a", 0.2287, 0.3093, 0.7132], ["H", "4a", 0.2473, 0.4906, 0.5522], ["H", "4a", 0.28, 0.2561, 0.2258], ["H", "4a", 0.36, 0.1968, 0.6602], ["H", "4a", 0.3748, 0.1326, 0.3196], ["H", "4a", 0.3866, 0.44, 0.0513], ["H", "4a", 0.4148, 0.0949, 0.0393], ["H", "4a", 0.4883, 0.3156, 0.5063], ["O", "4a", 0.1546, 0.2503, 0.9572], ["N", "4a", 0.1933, 0.0591, 0.3886], ["N", "4a", 0.2777, 0.0319, 0.4393]], "relaxed_in": "r²SCAN+rVV10", "starting_structure": "a measured one from the Crystallography Open Database"}, "values": {"sites": {"C1": {"Vzz_1e21_V_per_m2": 2.95, "asymmetry": 0.14}, "C2": {"Vzz_1e21_V_per_m2": 2.92, "asymmetry": 0.07}, "C3": {"Vzz_1e21_V_per_m2": 2.24, "asymmetry": 0.53}, "C4": {"Vzz_1e21_V_per_m2": 2.96, "asymmetry": 0.44}, "C5": {"Vzz_1e21_V_per_m2": 3.3, "asymmetry": 0.61}, "C6": {"Vzz_1e21_V_per_m2": 2.81, "asymmetry": 0.38}, "C7": {"Vzz_1e21_V_per_m2": 1.35, "asymmetry": 0.87}, "C8": {"Vzz_1e21_V_per_m2": 2.82, "asymmetry": 0.1}, "C9": {"Vzz_1e21_V_per_m2": 2.71, "asymmetry": 0.32}, "C10": {"Vzz_1e21_V_per_m2": 2.8, "asymmetry": 0.1}, "C11": {"Vzz_1e21_V_per_m2": 3.16, "asymmetry": 0.07}, "H1": {"Vzz_1e21_V_per_m2": 2.8, "asymmetry": 0.06, "isotope": "2H", "quadrupole_coupling_size_MHz": 0.193, "highest_NQR_line_MHz": 0.148}, "H2": {"Vzz_1e21_V_per_m2": 2.6, "asymmetry": 0.02, "isotope": "2H", "quadrupole_coupling_size_MHz": 0.18, "highest_NQR_line_MHz": 0.136}, "H3": {"Vzz_1e21_V_per_m2": 2.61, "asymmetry": 0.02, "isotope": "2H", "quadrupole_coupling_size_MHz": 0.18, "highest_NQR_line_MHz": 0.136}, "H4": {"Vzz_1e21_V_per_m2": 2.76, "asymmetry": 0.01, "isotope": "2H", "quadrupole_coupling_size_MHz": 0.191, "highest_NQR_line_MHz": 0.144}, "H5": {"Vzz_1e21_V_per_m2": 2.82, "asymmetry": 0.08, "isotope": "2H", "quadrupole_coupling_size_MHz": 0.195, "highest_NQR_line_MHz": 0.15}, "H6": {"Vzz_1e21_V_per_m2": 2.81, "asymmetry": 0.06, "isotope": "2H", "quadrupole_coupling_size_MHz": 0.194, "highest_NQR_line_MHz": 0.148}, "H7": {"Vzz_1e21_V_per_m2": 2.88, "asymmetry": 0.05, "isotope": "2H", "quadrupole_coupling_size_MHz": 0.199, "highest_NQR_line_MHz": 0.152}, "H8": {"Vzz_1e21_V_per_m2": 2.91, "asymmetry": 0.06, "isotope": "2H", "quadrupole_coupling_size_MHz": 0.201, "highest_NQR_line_MHz": 0.154}, "H9": {"Vzz_1e21_V_per_m2": 2.89, "asymmetry": 0.05, "isotope": "2H", "quadrupole_coupling_size_MHz": 0.2, "highest_NQR_line_MHz": 0.153}, "H10": {"Vzz_1e21_V_per_m2": 2.92, "asymmetry": 0.05, "isotope": "2H", "quadrupole_coupling_size_MHz": 0.202, "highest_NQR_line_MHz": 0.154}, "O": {"Vzz_1e21_V_per_m2": -14.1, "asymmetry": 0.28, "isotope": "17O", "quadrupole_coupling_size_MHz": 8.74, "highest_NQR_line_MHz": 2.58}, "N1": {"Vzz_1e21_V_per_m2": -10.3, "asymmetry": 0.54, "Vzz_axis": "at 75° to its shortest bond (to C)", "isotope": "14N", "quadrupole_coupling_size_MHz": 5.11, "highest_NQR_line_MHz": 4.51}, "N2": {"Vzz_1e21_V_per_m2": 9.78, "asymmetry": 0.5, "Vzz_axis": "at 26° to its shortest bond (to N)", "isotope": "14N", "quadrupole_coupling_size_MHz": 4.83, "highest_NQR_line_MHz": 4.23}}}, "ground_state": {"method": "r²SCAN+rVV10", "program": "dft", "energy_above_hull_meV_per_atom": 262, "magnetic_order": "none"}, "notes_on_the_results": {"notes": ["By Löwdin's projections, N1's p orbital along the axis of Vzz holds 1.60 electrons, and the two across it 1.11 each on average; N2's p orbital along the axis of Vzz holds 0.94 electrons, and the two across it 1.39 each on average. These counts move charge from anions to cations, so they compare only between sites with like neighbours, and to about 0.03 electron. In our tests such counts followed large changes of a gradient, but not always those of about 10%.", "Where the asymmetry is near 1, Vzz's sign and axis say little."]}, "run_times": {"this_property": ["r²SCAN+rVV10 single point with electric field gradients (48 atoms, 120 k-points): 24 s on 16 vCPUs (AMD EPYC).", "r²SCAN+rVV10 single point (48 atoms, 120 k-points): 35 s on 16 vCPUs (AMD EPYC).", "Together these used 16 vCPU-minutes."]}}